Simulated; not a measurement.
{"formula": "NdScGe", "space_group": "I4/mmm", "property": "Bader charges", "method": {"name": "r²SCAN, with Bader's analysis of the density", "program": "our DFT code", "known_error": "In our tests on ten compounds of lanthanides with 4f in the core, our DFT code's charge on the lanthanide was 0.03 to 0.08 e higher than VASP's, and no other element's differed by more."}, "notes": ["A Bader charge is not an oxidation state: in a salt it's usually smaller, and in an alloy it also counts how the atoms share the space.", "Our own script averages the atoms' charges, and gives any maximum of the density on a bond between two like atoms of a non-metal or metalloid to those atoms.", "Electrons between the atoms, as in an electride, count as an atom's unless the density has a maximum there.", "The remaining notes are on the crystal's structure and ground state.", "Nd is calculated as trivalent, with its 4f electrons held in the core, so their moment and levels are left out. Its PAW file is pslibrary's, regenerated with an added f projector that was set by agreement with VASP.", "r²SCAN can give a metal moments that are too large, or that the real one lacks, and can choose the wrong order."], "values": {"mean_charges_e": {"Nd": 1.26, "Sc": 0.98, "Ge": -2.24}, "mean_basin_volumes_Å3": {"Nd": 24.1, "Sc": 16.0, "Ge": 34.4}}, "structure": {"cell": {"a": 4.316, "c": 15.998}, "sites": [["Nd", "4e", 0, 0, 0.1774], ["Sc", "4c", 0, 0.5, 0], ["Ge", "4e", 0, 0, 0.3781]], "relaxed_in": "r²SCAN", "starting_structure": "a calculated one from the Materials Project"}, "ground_state": {"method": "r²SCAN", "program": "our DFT code", "energy_above_hull_meV_per_atom": 0, "magnetic_order_without_4f_moments": "ferromagnetic"}, "run_times": {"this_property": ["Our DFT code, r²SCAN single point with Bader charges (6 atoms, 576 k-points, spin-polarised): 63 s on 4 vCPUs (AMD EPYC)."]}}